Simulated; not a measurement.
{"formula": "Sr2MgAg6", "space_group": "P-3m1", "property": "relaxed structure and formation energy", "method": {"name": "r²SCAN", "program": "dft", "known_error": "On alloys and other crystals with few anions or none in our tests, it missed measured formation enthalpies by 0.05 eV per atom and volumes by 1.5% on average. Its competing phases and elements may have used any of our builds. Put on one zero, their energies agreed within 0.13 meV per atom in nine of ten, but about one magnetic run in fifty ended in another state."}, "notes": ["A learned potential took the relaxation's first steps, and DFT finished it. No distortion of lower symmetry was looked for, except any that an order of spins or orbitals brings, so the crystal may be unstable against one.", "The hull is built from a list of measured and predicted phases of these elements, in the same method. Most of those were relaxed by a learned potential and then loosely by DFT, which in a few left the potential's cell as it was.", "In our tests the cohesive energies of 22 transition metals missed by 0.4 eV per atom on average, and a compound carries its elements' errors in proportion.", "The states at the Fermi level are averaged over about 0.1 eV.", "The formation energy is relative to fcc Sr (ferromagnetic in r²SCAN, unlike the real metal; the moments lower that metal by about 8 meV per Sr atom), hcp Mg and fcc Ag.", "Our list of phases has no other structure of this formula, so none was compared."], "structure": {"cell": {"a": 6.232, "c": 6.202}, "sites": [["Sr", "2d", "1/3", "2/3", 0.1569], ["Mg", "1a", 0, 0, 0], ["Ag", "6i", 0.1787, 0.8213, 0.6664]], "relaxed_in": "r²SCAN", "before_relaxation": {"source": "a calculated one from the Alexandria database", "space_group": "P-3m1", "cell": {"a": 6.295, "c": 6.231}, "sites": [["Sr", "2d", "1/3", "2/3", 0.1609], ["Mg", "1a", 0, 0, 0], ["Ag", "6i", 0.1779, 0.8221, 0.6697]]}}, "values": {"formation_energy_eV_per_atom": -0.169, "energy_above_hull_meV_per_atom": 78, "cohesive_energy_eV_per_atom": 2.67, "band_gap_eV": 0.0, "states_at_fermi_level_per_eV_per_atom": 0.44, "unenhanced_sommerfeld_coefficient_mJ_per_K2_per_mol_of_atoms": 1.05, "density_g_per_cm3": 6.74, "volume_Å3_per_atom": 23.18, "magnetic_order": "none", "dimensions_of_bonding": 3, "is_polar": false, "nearest_neighbours_Å": {"Ag–Ag": 2.82, "Mg–Ag": 2.83, "Sr–Ag": 3.31}, "neighbours": {"Sr": "12 Ag (6 at 3.31, 3 at 3.47 and 3 at 3.57 Å), 3 Mg at 3.73 Å and 3 Sr at 4.09 Å", "Mg": "6 Ag at 2.83 Å and 6 Sr at 3.73 Å [distorted icosahedron]", "Ag": "6 Ag (2 at 2.82, 2 at 2.89 and 2 at 3.34 Å), 1 Mg at 2.83 Å and 4 Sr (2 at 3.31, 1 at 3.47 and 1 at 3.57 Å)"}, "lowest_mixture_of_other_formulas": [{"formula": "SrAg2", "space_group": "Imma", "share_of_atoms": 0.556, "formation_energy_eV_per_atom": -0.287, "structure_is_from": "the Materials Project"}, {"formula": "MgAg", "space_group": "Pm-3m", "share_of_atoms": 0.222, "formation_energy_eV_per_atom": -0.211, "structure_is_from": "the Materials Project"}, {"formula": "SrAg5", "space_group": "P6/mmm", "share_of_atoms": 0.222, "formation_energy_eV_per_atom": -0.181, "structure_is_from": "the Materials Project"}], "energy_above_that_mixture_meV_per_atom": 78}, "notes_on_the_results": {"notes": ["No lower state came from starting with parallel spins."]}, "run_times": {"relaxation_and_ground_state": ["The learned potential PET-MAD, first guess at the structure, which DFT may not use (9 atoms): 20 s on 4 vCPUs (AMD EPYC).", "r²SCAN single point, 5 runs (9 atoms): from 9 s (180 k-points, light settings) to 19 s (486 k-points) on 4 vCPUs (AMD EPYC), summing to 73 s.", "r²SCAN relaxation (9 atoms, 180 k-points, 5 steps): 12 s on 16 vCPUs (AMD EPYC).", "r²SCAN single point with band energies (9 atoms, 336 k-points, bands at 143 k-points): 13 s on 16 vCPUs (AMD EPYC).", "Together these used 13 vCPU-minutes."]}}